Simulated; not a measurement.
{"formula": "LiTaO3", "space_group": "R3c", "property": "Bader charges", "method": {"name": "r²SCAN, with Bader's analysis of the density", "program": "our DFT code", "known_error": "In our tests on over 100 crystals, our DFT code's and VASP's mean charges of an element differed by 0.01 e in the median, and by about 0.3 e at most, in perchlorates, where our DFT code's match a calculation with all the electrons."}, "notes": ["A Bader charge is not an oxidation state: in a salt it's usually smaller, and in an alloy it also counts how the atoms share the space.", "Our own script averages the atoms' charges, and gives any maximum of the density on a bond between two like atoms of a non-metal or metalloid to those atoms.", "The values leave out spin–orbit coupling.", "The remaining notes are on the crystal's structure and ground state.", "In a wide-gap oxide of Ti, V, Nb, Ta, Mo or W, the gap in r²SCAN is typically 0 to 15% below the measured edge of absorption, by our tests.", "With spin–orbit coupling a gap in r²SCAN is usually too narrow, so it needn't be nearer the real one than the gap without."], "caution": "The crystal's structure or ground state is in some doubt; see the notes after the results.", "structure": {"cell": {"a": 5.137, "c": 13.801}, "sites": [["Li", "6a", 0, 0, 0], ["Ta", "6a", 0, 0, 0.2169], ["O", "18b", 0.0472, 0.3437, 0.2857]], "relaxed_in": "r²SCAN", "starting_structure": "a measured one from the Crystallography Open Database"}, "values": {"mean_charges_e": {"Li": 0.91, "Ta": 3.04, "O": -1.32}, "mean_basin_volumes_Å3": {"Li": 3.1, "Ta": 9.0, "O": 13.5}}, "ground_state": {"method": "r²SCAN", "program": "our DFT code", "energy_above_hull_meV_per_atom": 0, "magnetic_order": "none"}, "notes_on_the_results": {"notes": ["The remaining notes are on the crystal's structure and ground state.", "Learned potentials relaxed some other structures of this formula and put them higher, and DFT didn't calculate them, so one may still be lower."]}, "run_times": {"this_property": ["Our DFT code, r²SCAN single point with Bader charges (10 atoms, 432 k-points): 20 s on 4 vCPUs (AMD EPYC)."]}}